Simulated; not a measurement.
{"formula": "LaCoB3O7", "space_group": "Cmme", "property": "electric field gradients and quadrupole couplings", "method": {"name": "r²SCAN+U (U = 2.3 eV on Co)", "program": "dft", "known_error": "In our tests on 74 crystals, none a known magnet or with a U, 83 quadrupole couplings lay typically 10% from the measured ones, but small ones can be far off, and in four salts with nearly degenerate d orbitals Fe's Mössbauer splittings were mostly 1.6 to 3 times too large."}, "notes": ["The gradients are for atoms at rest. Vzz is the tensor's principal value of largest size. A coupling is the size of eQVzz/h, for the isotope's tabulated quadrupole moment Q (Stone, IAEA, INDC(NDS)-0833, 2021). A site's number counts its element's sites in the structure's order.", "The gradients are those of the magnetic state, whose order, uneven filling of the orbitals or slight distortion can give a site a gradient or an asymmetry that the structure's symmetry forbids. Where it makes a site's atoms differ, the largest is given. An NQR line leaves out the hyperfine field of that order, which would split it.", "The remaining notes are on the crystal's structure and ground state.", "In our tests on oxides, the gap in r²SCAN with a U missed measured ones by 0.5 eV on average, and was about as often too wide as too narrow.", "r²SCAN+U can choose the wrong magnetic order, or give one to a crystal that really has none."], "caution": "Some of these results are doubtful; see the notes after them.", "structure": {"cell": {"a": 8.038, "b": 11.854, "c": 4.652}, "sites": [["La", "4e", 0.25, 0.25, 0], ["Co", "4c", 0, 0, 0], ["B", "4b", 0.25, 0, 0.5], ["B", "8m", 0, 0.1352, 0.4601], ["O", "4g", 0, 0.25, 0.3262], ["O", "8m", 0, 0.14, 0.7624], ["O", "16o", 0.1476, 0.0764, 0.321]], "relaxed_in": "r²SCAN+U (U = 2.3 eV on Co)", "starting_structure": "a guess, made by putting other elements into another crystal's structure, and relaxing or resizing it with learned potentials"}, "values": {"sites": {"La": {"Vzz_1e21_V_per_m2": -16.2, "asymmetry": 0.81, "isotope": "139La", "quadrupole_coupling_size_MHz": 80.8, "highest_NQR_line_MHz": 16.1}, "Co": {"Vzz_1e21_V_per_m2": -10.2, "asymmetry": 0.9, "isotope": "59Co", "quadrupole_coupling_size_MHz": 103, "highest_NQR_line_MHz": 20.2}, "B1": {"Vzz_1e21_V_per_m2": 0.27, "asymmetry": 0.67, "Vzz_axis": "along c", "isotope": "11B", "quadrupole_coupling_size_MHz": 0.266, "highest_NQR_line_MHz": 0.142}, "B2": {"Vzz_1e21_V_per_m2": -0.81, "asymmetry": 0.05, "Vzz_axis": "towards a neighbouring O", "isotope": "11B", "quadrupole_coupling_size_MHz": 0.798, "highest_NQR_line_MHz": 0.399}, "O1": {"Vzz_1e21_V_per_m2": 8.05, "asymmetry": 0.32, "isotope": "17O", "quadrupole_coupling_size_MHz": 4.99, "highest_NQR_line_MHz": 1.47}, "O2": {"Vzz_1e21_V_per_m2": 6.59, "asymmetry": 0.24, "isotope": "17O", "quadrupole_coupling_size_MHz": 4.08, "highest_NQR_line_MHz": 1.21}, "O3": {"Vzz_1e21_V_per_m2": 7.4, "asymmetry": 0.94, "isotope": "17O", "quadrupole_coupling_size_MHz": 4.58, "highest_NQR_line_MHz": 1.22}}}, "ground_state": {"method": "r²SCAN+U", "program": "dft", "energy_above_hull_meV_per_atom": 0, "magnetic_order": "antiferromagnetic"}, "notes_on_the_results": {"notes": ["By Löwdin's projections, B1's p orbital along the axis of Vzz holds 0.58 electrons, and the two across it 0.59 each on average; B2's p orbital along the axis of Vzz holds 0.62 electrons, and the two across it 0.59 each on average. These counts move charge from anions to cations, so they compare only between sites with like neighbours, and to about 0.03 electron. In our tests an imbalance of under 0.2 electron followed the gradient poorly.", "Where the asymmetry is near 1, Vzz's sign and axis say little.", "The remaining notes are on the crystal's structure and ground state.", "The electrons with a U may settle in several states, and this is the lowest that a search found in this cell."]}, "run_times": {"this_property": ["r²SCAN+U single point with electric field gradients (48 atoms, 96 k-points, spin-polarised): 32 s on 16 vCPUs (AMD EPYC).", "r²SCAN+U single point (48 atoms, 96 k-points, spin-polarised): 55 s on 16 vCPUs (AMD EPYC).", "Together these used 23 vCPU-minutes."]}}